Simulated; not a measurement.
{"formula": "WMoSe2S2", "space_group": "P-6m2", "property": "point defect", "of": {"defect": "N on S's site"}, "method": {"name": "HSE06 supercell at one k-point, with the atoms held where r²SCAN+rVV10 left them after a search in PBEsol, and corrected for its size", "program": "VASP 6.6.1, with our DFT code for the band gap and the permittivities, and pydefect 0.10.1 for the correction"}, "notes": ["Charges from +1 to −1 were calculated, in a supercell of 54 atoms whose images lie 9.7 Å apart. There, at one mean-value k-point, away from Γ, VASP relaxed seven defect structures with PBEsol, and then, with r²SCAN+rVV10, the best at each charge that the defect held. A relaxation stops, often at its first step in the second functional, once it is predicted to gain under 4 meV more in the first or 8 meV in the second, and that gain is counted. One that runs out of steps may have up to 50 meV left. The size correction (after Kumagai and Oba) uses a static permittivity of 6.1 to 14.9 by axis.", "Only the nearest neighbours are listed, so longer bonds may be left out."], "caution": "Some of these results are doubtful; see the notes after them.", "values": {"host_band_gap_eV": 1.25, "stable_charges": [0, -1], "transition_levels": [{"charges": "0/-1", "above_valence_band_eV": null, "below_conduction_band_eV": null}]}, "structure": {"cell": {"a": 3.232, "c": 12.814}, "sites": [["W", "1a", 0, 0, 0], ["Mo", "1d", "1/3", "2/3", 0.5], ["Se", "2g", 0, 0, 0.3687], ["S", "2h", "1/3", "2/3", 0.1204]], "relaxed_in": "r²SCAN+rVV10", "starting_structure": "a calculated one from the Alexandria database"}, "ground_state": {"method": "r²SCAN+rVV10", "program": "our DFT code", "energy_above_hull_meV_per_atom": 13, "magnetic_order": "none"}, "notes_on_the_results": {"notes": ["VASP then ran HSE06 on two of the defect's structures and on the perfect cell, with the atoms held. Those are the states that were stable in r²SCAN or might become so, and the hybrid hasn't tested any other charge. The valence-band top is the perfect cell's highest level, moved by r²SCAN's step from its k-point to the true top, and the gap of 1.3 eV is HSE06's by our DFT code. These values leave out spin–orbit coupling, which narrows the ground state's gap by 0.04 eV.", "A carrier is widely spread in the hybrid. In so small a cell its exchange with itself and the size correction then make its level too deep, so that isn't settled. In our tests such acceptors came out 0.15 to 0.35 eV deeper than measured.", "As the Fermi level rises through the gap, the defect's charge goes from 0 to −1. (0/−1) isn't settled, and came out 0.51 eV above the valence-band top and 0.74 eV below the conduction-band bottom. No positive state was found to be stable in the gap.", "Counting from the valence-band top, the study from r²SCAN+rVV10's energies, in the same gap, has (0/−1) shallow, about 0.087 eV from the valence-band top by a hydrogen-like model.", "At a charge of −1, it has 3 W at 2.04 Å, where S had 3 W at 2.42 Å, and lies 0.5 Å off the site. At a charge of 0, with one unpaired electron and 58% of the atoms' spin on three W and one N, it has 3 W at 2.01 to 2.04 Å, where S had 3 W at 2.42 Å, and lies 0.5 Å off the site.", "At a charge of 0 a carrier has a wide orbital, which in so small a cell gains up to 0.13 eV too much by exchange with itself, so it may be bound that much less.", "The remaining notes are on the crystal's structure and ground state.", "At its size, the gap in r²SCAN+rVV10 is typically 20 to 40% too narrow, by our tests, and can be under half the real one."], "on_the_method": {"known_error": "Only two deep acceptors' levels were checked, which were 0.06 and 0.13 eV deeper than measured."}}, "run_times": {"this_property": ["Our DFT code, r²SCAN single point, 2 runs (6 atoms): 3 s (98 k-points) and 6 s (432 k-points) on 4 vCPUs (AMD EPYC).", "Our DFT code, r²SCAN single point with band energies, 3 runs (6 atoms): from 6 s (300 k-points, bands at 12 k-points) to 20 s (300 k-points, bands at 124 k-points) on 4 vCPUs, summing to 35 s.", "Our DFT code, HSE06 single point with band energies (6 atoms, 243 k-points, bands at 2 k-points): 54 s on 16 vCPUs (Intel Xeon).", "Our DFT code, HSE06 single point (6 atoms, 243 k-points): 59 s on 16 vCPUs (AMD EPYC).", "Our DFT code, r²SCAN DFPT Γ-point phonons, permittivity and Born charges with their ground state (6 atoms, 300 k-points, further k-points of its own for the field's response): 19 s on 16 vCPUs (AMD EPYC).", "pydefect, finite-size charge corrections, 7 runs: 2 to 3 s each on 4 vCPUs, summing to 18 s.", "Its runs, timed or not, include those on the perfect crystal, and the semilocal search for the defect's structures."]}}